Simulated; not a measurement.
{"formula": "BaMnO3", "space_group": "P6_3/mmc", "property": "lattice thermal conductivity", "of": {"temperature_K": 300}, "method": {"name": "the phonons' Boltzmann equation with three-phonon, four-phonon and isotope scattering but none by spins, and wave-like tunnelling between branches, on forces from r²SCAN+U", "program": "The DFT code, phono3py 4.13 and FourPhonon 1.3, with our own scripts for the force constants", "known_error": "In our test of r²SCAN near 300 K on 44 crystals that are bonded in three dimensions, it lay typically 13% above single crystals' measured values and 50% above polycrystals', and one in ten was off by a factor of 2. None of those was a metal or a magnet, or held hydrogen."}, "notes": ["The conductivity is a mean over directions, for the perfect lattice as it is at 0 K, whether or not that survives to this temperature.", "The force constants were fitted to the forces in 36 randomly displaced supercells, with Born charges found by perturbation theory with PBEsol+U, on the crystal as relaxed in that, with a U of 3.9 eV on Mn.", "The forces are those of the antiferromagnetic state that was calculated, at 0 K. Heat that the spins carry is left out, and so is their scattering of phonons. That scattering would lower the lattice's part, above all where the spins are disordered. In our test at 300 K, MnF₂, MnO and MnTe, and NiO and Fe₂O₃ with a U, came out at 0.7 to 1.4 times their measured conductivities, but Cr₂O₃ at 3.4 times.", "The strongest bonds set the cubic forces' share, which says little of a loosely held atom.", "The carriers' medians are weighted by the heat that each mode carries, and that of the free path needn't be the product of the other two. These medians follow whichever modes still carry the heat, so more scattering can raise them.", "Branches are counted from the lowest at each wavevector.", "The phonons' mesh has 147 wavevectors, and a listed mode's share of the heat is that of all its equivalent wavevectors together. The modes nearest Γ also stand for the longer waves that the mesh misses, so their shares, and those of the lowest frequencies, depend on the mesh.", "Tunnelling between branches is in the conductivity, and is left out of the shares of the heat and of the medians.", "An element's sites are numbered in the order in which the structure lists them.", "The heat capacity and the diffusivity too are the vibrations' alone.", "Wavevectors q are in the reciprocal axes of the conventional cell.", "The remaining notes are on the crystal's structure and ground state.", "In our tests on oxides, the gap in r²SCAN with a U missed measured ones by 0.5 eV on average, and was about as often too wide as too narrow.", "r²SCAN+U can choose the wrong magnetic order, or give one to a crystal that really has none."], "values": {"conductivity_W_per_m_K": 4.1, "conductivity_by_axis_W_per_m_K": {"a": 3.7, "b": 3.7, "c": 4.8}, "isotopically_pure_conductivity_W_per_m_K": 4.1, "conductivity_in_100_nm_grains_W_per_m_K": 3.1, "conductivity_by_axis_within_one_100_nm_grain_W_per_m_K": {"a": 2.7, "b": 2.7, "c": 3.9}, "frequency_below_which_heat_is_carried_in_100_nm_grains_cm-1": {"50%": 91, "90%": 363}, "percent_of_heat_by_the_lowest_three_branches_in_100_nm_grains": 22, "lattice_thermal_diffusivity_mm2_per_s": 1.7, "isochoric_heat_capacity_MJ_per_m3_K": 2.47, "heat_carriers": {"median_free_path_nm": 17, "median_speed_km_per_s": 2.7, "median_lifetime_ps": 7.2, "percent_of_heat_capacity_that_carries_half_the_heat": 1.2}, "frequency_below_which_heat_is_carried_cm-1": {"50%": 62, "90%": 321}, "percent_of_heat_by_frequency_cm-1": {"0 to 50": 30, "50 to 100": 35, "100 to 150": 10, "150 to 200": 5, "200 to 250": 6, "250 to 300": 4, "300 to 350": 2, "350 to 400": 3, "400 to 450": 2, "over 450": 3}, "percent_of_heat_by_branch": {"1": 10, "2": 14, "3": 6, "4": 3, "5": 7, "6": 11, "7 to 120": 49}, "modes_that_carry_the_most_heat": [{"branch": 6, "at": "q = (1/7, 0, 0)", "equivalent_wavevectors": 6, "frequency_cm-1": 55, "speed_km_per_s": 5.3, "lifetime_ps": 17, "percent_of_heat": 8.8}, {"branch": 2, "at": "q = (1/7, 0, 0)", "equivalent_wavevectors": 6, "frequency_cm-1": 31, "speed_km_per_s": 3.1, "lifetime_ps": 38, "percent_of_heat": 6.9}, {"branch": 1, "at": "q = (1/7, 0, 1/3)", "equivalent_wavevectors": 12, "frequency_cm-1": 34, "speed_km_per_s": 3.0, "lifetime_ps": 24, "percent_of_heat": 6.5}, {"branch": 2, "at": "q = (1/7, 0, 1/3)", "equivalent_wavevectors": 12, "frequency_cm-1": 36, "speed_km_per_s": 2.9, "lifetime_ps": 24, "percent_of_heat": 6.1}, {"branch": 5, "at": "q = (0, 0, 1/3)", "equivalent_wavevectors": 2, "frequency_cm-1": 37, "speed_km_per_s": 5.2, "lifetime_ps": 38, "percent_of_heat": 3.8}, {"branch": 13, "at": "q = (1/7, 1/7, 1/3)", "equivalent_wavevectors": 12, "frequency_cm-1": 91, "speed_km_per_s": 3.8, "lifetime_ps": 6.4, "percent_of_heat": 2.2}, {"branch": 7, "at": "q = (1/7, 0, 1/3)", "equivalent_wavevectors": 12, "frequency_cm-1": 61, "speed_km_per_s": 2.9, "lifetime_ps": 8.3, "percent_of_heat": 2.1}, {"branch": 1, "at": "q = (1/7, 0, 0)", "equivalent_wavevectors": 6, "frequency_cm-1": 23, "speed_km_per_s": 2.2, "lifetime_ps": 24, "percent_of_heat": 2.1}], "heat_capacity_weighted_anharmonic_linewidth_percent_of_frequency": 1.6, "cubic_forces_at_classical_thermal_displacements_percent_of_harmonic": 14, "four_phonon_percent_of_heat_carrying_phonons_scattering": 10, "tunnelling_percent_of_conductivity": 12}, "structure": {"cell": {"a": 5.682, "c": 18.809}, "sites": [["Ba", "2a", 0, 0, 0], ["Ba", "2b", 0, 0, 0.25], ["Ba", "4f", "1/3", "2/3", 0.1278], ["Mn", "4f", "1/3", "2/3", 0.5531], ["Mn", "4f", "1/3", "2/3", 0.6849], ["O", "6g", 0.5, 0, 0], ["O", "6h", 0.5178, 0.0356, 0.25], ["O", "12k", 0.1866, 0.3732, 0.6205]], "relaxed_in": "r²SCAN+U (U = 1.7 eV on Mn)", "starting_structure": "a measured one from the Crystallography Open Database"}, "ground_state": {"method": "r²SCAN+U", "program": "dft", "energy_above_hull_meV_per_atom": 0, "magnetic_order": "antiferromagnetic"}, "notes_on_the_results": {"notes": ["The conductivity would be 11% higher without four-phonon scattering, and unchanged in the relaxation-time approximation.", "Our own correction for the longest sound waves, which phono3py's mesh samples poorly, gives 14% of the conductivity.", "The grains' walls are taken to scatter every phonon. The conductivity in grains includes 0.49 W/(m K) of tunnelling, which was calculated again with the walls' scattering added to the modes' widths. The values by axis within one grain include tunnelling.", "Tunnelling isn't calculated again for the mean values without four-phonon scattering and with one isotope of each element, but is held at 0.48 W/(m K).", "By the fitted force constants, the lowest optical mode at Γ is 32 cm⁻¹, moving the atoms mostly perpendicular to c, with 52% of its kinetic energy on Ba (29% on Ba1 and 23% on Ba3), 25% on O (14% on O1 and 10% on O3) and 23% on Mn (20% on Mn1); and the lowest mode of the waves that double the cell, at A, is 20 cm⁻¹, moving the atoms mostly perpendicular to c, with 57% of its kinetic energy on Ba (28% on Ba3 and 18% on Ba1), 22% on Mn (14% on Mn1) and 21% on O. Under 40 cm⁻¹ the fit can be off by tens of cm⁻¹, and can hide a weak instability. A mode can be low because its atoms are heavy, so these shares needn't show which atom is held most loosely.", "A separate calculation of its harmonic spectrum, by frozen waves, found no imaginary mode at its own wavevectors."]}, "run_times": {"this_property": ["Drawing of randomly displaced supercells: 4 s on 4 vCPUs (AMD EPYC).", "r²SCAN+U single point, 40 runs (spin-polarised): from 29 s (120 atoms, 3 k-points) to 2.4 min (200 atoms, 4 k-points) on 16 vCPUs (AMD EPYC), summing to 56 min.", "PBEsol+U single point (40 atoms, 32 k-points, spin-polarised): 33 s on 4 vCPUs (AMD EPYC).", "PBEsol+U single point (40 atoms, 98 k-points, spin-polarised): 28 s on 16 vCPUs (AMD EPYC).", "PBEsol+U relaxation (40 atoms, 32 k-points, spin-polarised, 6 steps): 21 s on 16 vCPUs (AMD EPYC).", "PBEsol+U single point with band energies, 2 runs (40 atoms, 98 k-points, spin-polarised): 35 s (bands at 12 k-points) and 45 s (bands at 39 k-points) on 16 vCPUs (AMD EPYC).", "PBEsol+U DFPT permittivity and Born charges with their ground state (40 atoms, 50 k-points, further k-points of its own for the field's response, spin-polarised): 1.7 min on 16 vCPUs (AMD EPYC).", "phono3py and FourPhonon, phonon Boltzmann transport with three-phonon scattering and randomly sampled four-phonon processes, after a fit of force constants to given forces (40 atoms, 147 three-phonon q-points): 10 min on 16 vCPUs (AMD EPYC).", "Together these used 19 vCPU-hours."]}}